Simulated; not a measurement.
{"material": "amorphous Hf₀.₈Zr₀.₂O₁.₂₂N₀.₅₂ on Ge", "family": "amorphous insulators on silicon, germanium and other cubic channels", "design": {"channel": "Ge", "host": "Hf", "guest": "Zr", "share": 0.2, "nitrogen": 0.3}, "what": "band alignment of amorphous Hf₀.₈Zr₀.₂O₁.₂₂N₀.₅₂ and Ge(001), as the mean of 10 stacks", "method": "A stack is periodic, with two abrupt interfaces on Ge(001), and has no native oxide, interlayer, hydrogen or fixed charge. The insulator has just enough extra anions to take the electrons of the faces' cut bonds. The insulator was melted and quenched between the faces by the learned potential PET-MAD, with every mass set to 25 u, under restraints that keep the channel whole, its back bonds free of anions, the anions apart and the film unpolarised. Then r²SCAN relaxed it for up to about eight steps at one k-point, with the channel's inner planes held, and lined up the two sides by the potentials at their atoms. The insulator's edges are medians over 6 cells of the glass alone, which PET-MAD quenched and r²SCAN relaxed. They are from PBE0 with 1/ε∞ of exact exchange, in one snapshot of PET-MAD's zero-point and 300 K vibrations. The channel's edges are HSE06's at r²SCAN's lattice, with the valence edge raised as spin–orbit coupling raises r²SCAN's. The code is our DFT code, but for the channel's lattice and spin–orbit shift and the glass's ε∞, which are VASP's. The optical permittivity is from r²SCAN in VASP.", "check_against_measurements": {"summary": "This method failed its check, against internal photoemission from one group on 12 channels and photoemission from seven groups on silicon. Between channels, a change in the insulator's conduction edge over the channel's valence edge was 0.68 eV off (root mean square), where 0.5 was allowed and predicting no change gives 0.70. A change of insulator was 0.69 eV off for electrons, against 0.64, and 0.87 for holes, against 0.92. Without silica, both were about twice as far off as predicting no change. Against internal photoemission, the conduction edges of insulators other than silica lay 0.5 eV too low on silicon, on average, and 0.5 eV too high on germanium. Barriers for holes were 0.7 eV too high on average, and Al₂O₃'s and HfO₂'s on silicon 0.9 to 2.3 eV too high. Nine of the alloy channels weren't compared, SiGe among them. The channel's gap, which the barrier for electrons subtracts, is unchecked, as are the density, the permittivity and the bonds.", "properties": {}}, "caveats": ["The potential feels no long-range field, and it sets where the ions near the interface end up, and so the interface's dipole. Melting eight pairs again in r²SCAN moved their mean barriers by up to 0.7 eV, and the standard errors leave that out.", "A stack has a gap if r²SCAN gives it over 0.3 eV at its one k-point. The others are averaged in, and the mean is unsound if they are the majority.", "By our own rule, a cell is partly crystallised if its cations' strongest Bragg peak is over half a perfect crystal's. Glassy ones have 0.15 to 0.4 of it, and some lie between.", "The hybrid's gaps of these glasses can miss those of real films by about 2 eV either way. Silica's is 9.9 eV against a measured 8.9 (Afanas'ev and Stesmans, 2000)."], "against_photoemission": "This very pair wasn't compared. In the check's HfO₂ on Ge, the insulator's conduction edge over the channel's valence edge is 0.52 eV above one group's measured value, and the barrier for holes is within 0.1 eV of what follows from that group's gap of the insulator. Nitrogen moves the valence edge, and this design may miss by another amount.", "percent_of_stacks_with_a_gap": 50.0, "channel_gap_ev": 0.618, "values": {"electron_barrier_ev": 1.914, "hole_barrier_ev": 1.787, "insulator_gap_ev": 4.32, "density_g_cm3": 8.613, "optical_permittivity": 5.114}, "standard_errors_of_sampling": {"electron_barrier_ev": 0.13, "hole_barrier_ev": 0.132, "insulator_gap_ev": 0.049, "density_g_cm3": 0.077, "optical_permittivity": 0.052}, "standard_deviation_between_stacks_ev": 0.392, "with_the_glass_edges_from": {"r2scan": {"electron_barrier_ev": 1.502, "hole_barrier_ev": 1.207}, "hse06": {"electron_barrier_ev": 1.825, "hole_barrier_ev": 1.723}, "dielectric_dependent_pbe0_at_rest": {"electron_barrier_ev": 2.008, "hole_barrier_ev": 1.837}}, "partly_crystallised_but_counted_with_the_rest": {"stacks": "0 of 10", "cells_of_the_glass": "0 of 6"}, "definitions": "The barrier for holes is the channel's valence edge less the insulator's, and that for electrons is the insulator's conduction edge less the channel's. By our own rule, the glass's valence edge passes over one filled level for every 20 anions, which in oxides usually puts it 0.2 to 0.7 eV under the highest, and with nitrogen can put it further. Its conduction edge passes over up to as many empty levels that are spread over fewer than ten atoms.", "run_times": ["r²SCAN and HSE06 on the channel's crystal in our DFT code (8 atoms): 44 s on 16 vCPUs (Intel Xeon).", "melt, quench and vibrations of the glass with PET-MAD, 6 runs (96 atoms): 1,686 to 1,730 s each on 4 vCPUs (AMD EPYC).", "r²SCAN relaxation of the glass in our DFT code, 6 runs (96 atoms): 181 to 949 s each on 16 vCPUs (AMD EPYC, Intel Xeon).", "levels of the glass in our DFT code, once with HSE06 and twice with dielectric-dependent PBE0, 6 runs (96 atoms): 407 to 654 s each on 16 vCPUs (AMD EPYC, Intel Xeon).", "melt and quench of the insulator on the channel with PET-MAD, 10 runs (228 atoms): 990 to 1,280 s each on 16 vCPUs (AMD EPYC).", "r²SCAN relaxation of the stack in our DFT code, 10 runs (228 atoms): 233 to 1,246 s each on 16 vCPUs (AMD EPYC, Intel Xeon)."]}